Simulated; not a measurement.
{"molecule": "TiCl(NH2)", "what": "How amidochlorotitanium ionises, takes up an electron and breaks into ions, in the gas", "formula": "H2ClNTi", "ligands": {"NH2": "amido"}, "about": "Each species is calculated as one molecule in vacuum, in its lowest form found. Molecules are chosen to fill series, and some have never been made.", "series": ["The ions of MCl(NH2), in the gas", "The ions of Ti(NH2)X, in the gas", "The ions of TiClX, in the gas", "The ions of TiClₙ(NH2), in the gas", "The ions of TiCl₂₋ₙ(NH2)ₙ, in the gas", "The ions of TiCl(NH2)ₙ, in the gas", "Ions by the loss of Cl from MCl(NH2), in the gas", "Ions by the loss of X from Ti(NH2)X, in the gas", "Ions by the loss of Cl from TiClX, in the gas", "Ions by the loss of Cl from TiClₙ(NH2), in the gas", "Ions by the loss of Cl from TiCl(NH2)ₙ, in the gas", "Ions by the loss of NH2 from MCl(NH2), in the gas", "Ions by the loss of NH2 from Ti(NH2)X, in the gas", "Ions by the loss of X from TiClX, in the gas", "Ions by the loss of NH2 from TiClₙ(NH2), in the gas", "Ions by the loss of NH2 from TiCl(NH2)ₙ, in the gas"], "method": {"program": "PySCF 2.15.1, with density fitting. Our own code converges most of its orbitals, by direct minimisation, moves the atoms, and does some of its sums in a faster order.", "structures": "Relaxed in ωB97X-D3(BJ) and def2-TZVP (def2-SVP on C and H past 12 atoms), with core potentials beyond Kr, and with diffuse s and p functions for an anion. Differences of its forces gave the harmonic vibrations. Hirshfeld's charges and spins rest on spherical, spin-restricted Hartree–Fock atoms in their ground configurations, with fractional fillings.", "search": "A neutral's shapes, conformers and spins were searched with the learned potential OrbMol-v2, and then with DFT. Each ion was relaxed in its likely spins, first in def2-SVP, from the neutral's structure, from forms that the potential proposed and, with up to 8 atoms, from stretched and bent ones. It's the lowest form that any start reached, even if its bonds changed. Other isomers weren't searched for, and may lie lower.", "energies": "Differences of single points on those structures, with all electrons and scalar relativity (X2C), in x2c-TZVPPall with diffuse s, p and d functions (on H, x2c-TZVPall with a diffuse s). Each electronic state is the lowest found in ωB97X-D3(BJ), and the other methods start from it. Open shells are unrestricted, and so is a singlet where that was found to lower it. The main method is ωB97M-V, whose VV10 term is added after convergence, and B2GP-PLYP is a double hybrid. Each species has the spin that is lowest in ωB97M-V, unless all three other functionals put another lower. PBE0, and r²SCAN more so, tend to spread a hole or an extra electron too widely, which makes such ions too stable. An anion counts only if it holds its electron, in ωB97M-V and at its own structure, since the energy of one that doesn't depends on the basis.", "CCSD(T)": "On BHandHLYP's determinant of the same state, in x2c-QZVPPall with diffuse s to f functions (on H, x2c-TZVPPall with diffuse s and p). The empty orbitals are cut to the natural ones with fillings over about 10⁻⁴, and MP2 adds the rest. The valence is correlated, with the outer core of groups 1 to 12 and the filled d shell of groups 13 and 14. It isn't extrapolated to a complete basis.", "shared_terms": "Every method's value includes the same spin–orbit shift, from two-component X2C with Boettger's screening, in a split-valence basis, with 30% exact and 70% non-collinear Slater exchange, whose spin part is scaled where a transition metal's spin would otherwise change. In tests that scaling itself lowered a state by up to 0.14 eV (2% of an ionisation energy), and which states had it isn't recorded. The shift can also miss much of a degenerate level's lowering, which matters most in small radicals of heavy metals. Adiabatic values and thresholds are for 0 K, with the same unscaled zero-point energies. Vertical ones have none. An affinity is positive where the anion lies below the neutral.", "neutrals_whose_search_was_refined_in_PBE0-D3(BJ)_in_dft": ["TiCl", "NH2"]}, "checks_against_measurements": ["On 24 measured vertical ionisation energies of transition metals' compounds (d⁰ and d¹⁰ halides and oxides, metallocenes and two carbonyls), ωB97M-V is off by a mean of 0.22 eV (2.3%), which passes the limit of 5% that was set beforehand, as do its trends. It had no case like this one, so this counts as unchecked.", "On 23 measured adiabatic ionisation energies of transition metals' compounds (small oxides, carbonyls, Cp compounds and three monofluorides), ωB97M-V is off by a mean of 0.22 eV (2.9%), which passes the limit of 5% that was set beforehand, as do its trends. It had no case like this one, so this counts as unchecked.", "On 36 measured adiabatic electron affinities of transition metals' compounds (mostly oxides and carbonyls, with only two halides), ωB97M-V is off by a mean of 0.20 eV (9.8%), which passes the limit of 12% that was set beforehand, as do its trends. It had no case like this one, so this counts as unchecked.", "On 14 measured vertical detachment energies (two thirds of them of metal halides' closed-shell anions), ωB97M-V is off by a mean of 0.13 eV (2.7%), but that is too few to judge. It gave no value for 1 more. Its mean signed error is -2.0%, and its largest is 0.22 eV. Its differences between related molecules are 17% off, and 5 of the 5 that are clearly not zero have the right sign. The other methods' mean errors are PBE0-D3(BJ) 11.1% on 14, r²SCAN-D4 15.0% on 14, B2GP-PLYP-D3(BJ) 5.4% on 14, CCSD(T) 1.2% on 14.", "On 16 measured thresholds of dissociative ionisation (of halomethanes, three hydrides and three carbonyls), ωB97M-V is off by a mean of 0.25 eV (2.1%), which passes the limit of 3% that was set beforehand, as do its trends. It had no case like this one, so this counts as unchecked.", "Vertical affinities and the other thresholds have no check of their own."], "check_of_the_search": "120 of these molecules, of up to 25 atoms, were drawn at random and calculated again from other starts, with twice the search. Of 63 main-group ones, 59 kept their ionisation energies and adiabatic affinity within 0.05 eV (about 0.5% of an ionisation energy), and in 1 a value changed by over 0.2 eV or only one search found the ion. Of 57 with a transition metal, 54 kept their ionisation energies and adiabatic affinity within 0.05 eV (about 0.5% of an ionisation energy), and in none a value changed by over 0.2 eV or only one search found the ion.", "check_in_a_second_code": "Psi4 1.11 repeated ωB97M-V's single points for 56 small molecules drawn at random, from its own first guess and with no search for the electronic state. Of 99 adiabatic ionisation energies and affinities, 88 agree within 0.02 eV (about 0.2% of an ionisation energy, or 1% of an affinity), and 9 differ by over 0.1 eV. In 8 of those Psi4's total energies are the higher, as they would be if it stopped in a higher state. The median difference is 0.3 meV. ", "doubts": ["Some of these results are doubtful; see the notes after them."], "ionisation": {"vertical_ionisation_energy": {"eV": {"ωB97M-V": 7.39, "PBE0-D3(BJ)": 7.38, "r²SCAN-D4": 7.33, "B2GP-PLYP-D3(BJ)": 7.36, "CCSD(T)": 7.39}, "agreement": "They agree on its sign, and span 0.06 eV (1% of ωB97M-V's).", "of_which_eV": {"spin–orbit": 0.0}}, "adiabatic_ionisation_energy": {"eV": {"ωB97M-V": 7.18, "PBE0-D3(BJ)": 7.15, "r²SCAN-D4": 7.11, "B2GP-PLYP-D3(BJ)": 7.15, "CCSD(T)": 7.17}, "agreement": "They agree on its sign, and span 0.07 eV (1% of ωB97M-V's).", "of_which_eV": {"zero-point": 0.03, "spin–orbit": 0.0}}, "the_ion's_relaxation_from_the_neutral's_structure_in_ωB97M-V_eV": -0.24, "the_orbital_that_is_emptied_in_ωB97M-V": {"percent_on": {"Ti 3d": 54, "Ti 4s": 38}, "rms_radius_Å": 1.5, "without_that_electron_it_is_a": "doublet"}}, "attachment": {"vertical_electron_affinity": {"eV": {"ωB97M-V": 0.76, "PBE0-D3(BJ)": 0.62, "r²SCAN-D4": 0.6, "B2GP-PLYP-D3(BJ)": 0.58, "CCSD(T)": 0.84}, "agreement": "They agree on its sign, and span 0.26 eV (34% of ωB97M-V's).", "of_which_eV": {"spin–orbit": 0.0}}, "adiabatic_electron_affinity": {"eV": {"ωB97M-V": 0.88, "PBE0-D3(BJ)": 0.67, "r²SCAN-D4": 0.66, "B2GP-PLYP-D3(BJ)": 0.67, "CCSD(T)": 0.93}, "agreement": "They agree on its sign, and span 0.27 eV (31% of ωB97M-V's).", "of_which_eV": {"zero-point": 0.04, "spin–orbit": 0.0}}, "anion's_vertical_detachment_energy": {"eV": {"ωB97M-V": 0.91, "PBE0-D3(BJ)": 0.72, "r²SCAN-D4": 0.72, "B2GP-PLYP-D3(BJ)": 0.7, "CCSD(T)": 0.96}, "agreement": "They agree on its sign, and span 0.26 eV (29% of ωB97M-V's).", "of_which_eV": {"spin–orbit": 0.0}}, "the_ion's_relaxation_from_the_neutral's_structure_in_ωB97M-V_eV": -0.08, "the_extra_electron's_orbital_in_the_relaxed_anion_in_ωB97M-V": {"percent_on": {"Ti 4s": 57, "Ti 3d": 34, "beyond the free atoms' filled and partly filled shells": 8}, "rms_radius_Å": 2.3, "without_that_electron_it_is_a": "triplet"}}, "breaking": {"a_threshold_is": "The least energy that an electron has to bring, for two parts at rest in their lowest forms. An ion can appear later than that, since no barrier or rate of breaking is calculated, and attachment happens only at the molecule's resonances, which aren't calculated either. A negative threshold means that the step gives out energy. To break a bond into neutrals or an ion pair, an electron usually has to excite the molecule first, which can take several eV more than the energy given. Only the breaks that are listed were calculated, and another, such as one within a ligand or the loss of H2 or HX, may need less.", "breaks": [{"parts": [{"species": "Ti(NH2)", "name": "amidotitanium", "spins": {"Ti(NH2)": "quartet", "Ti(NH2)⁺": "triplet", "Ti(NH2)⁻": "triplet"}, "in_ωB97M-V_eV": {"adiabatic ionisation energy": 6.16, "adiabatic electron affinity": 0.73}}, {"species": "Cl", "name": "chlorine atom", "spins": {"Cl": "doublet", "Cl⁺": "triplet", "Cl⁻": "singlet"}, "in_ωB97M-V_eV": {"adiabatic ionisation energy": 12.99, "adiabatic electron affinity": 3.59}}], "thresholds": [{"bond dissociation energy at 0 K": "TiCl(NH2) → Ti(NH2) + Cl", "eV": {"ωB97M-V": 5.09, "PBE0-D3(BJ)": 4.99, "r²SCAN-D4": 5.09, "B2GP-PLYP-D3(BJ)": 5.1, "CCSD(T)": 5.17}, "agreement": "They agree on its sign, and span 0.18 eV (4% of ωB97M-V's).", "of_which_eV": {"zero-point": -0.05, "spin–orbit": -0.04}}, {"dissociative ionisation": "e⁻ + TiCl(NH2) → Ti(NH2)⁺ + Cl + 2 e⁻", "eV": {"ωB97M-V": 11.25, "PBE0-D3(BJ)": 11.29, "r²SCAN-D4": 11.49, "B2GP-PLYP-D3(BJ)": 11.32, "CCSD(T)": 11.46}, "agreement": "They agree on its sign, and span 0.24 eV (2% of ωB97M-V's).", "of_which_eV": {"zero-point": -0.02, "spin–orbit": -0.04}, "dissociation_energy_of_TiCl(NH2)⁺_into_these_in_ωB97M-V_eV": 4.07}, {"dissociative ionisation": "e⁻ + TiCl(NH2) → Ti(NH2) + Cl⁺ + 2 e⁻", "eV": {"ωB97M-V": 18.07, "PBE0-D3(BJ)": 17.97, "r²SCAN-D4": 18.12, "B2GP-PLYP-D3(BJ)": 17.99, "CCSD(T)": 18.07}, "agreement": "They agree on its sign, and span 0.15 eV (1% of ωB97M-V's).", "of_which_eV": {"zero-point": -0.05, "spin–orbit": -0.01}, "dissociation_energy_of_TiCl(NH2)⁺_into_these_in_ωB97M-V_eV": 10.9}, {"dissociative attachment": "e⁻ + TiCl(NH2) → Ti(NH2)⁻ + Cl", "eV": {"ωB97M-V": 4.36, "PBE0-D3(BJ)": 4.44, "r²SCAN-D4": 4.61, "B2GP-PLYP-D3(BJ)": 4.42, "CCSD(T)": 4.31}, "agreement": "They agree on its sign, and span 0.30 eV (7% of ωB97M-V's).", "of_which_eV": {"zero-point": -0.07, "spin–orbit": -0.04}, "dissociation_energy_of_TiCl(NH2)⁻_into_these_in_ωB97M-V_eV": 5.24}, {"dissociative attachment": "e⁻ + TiCl(NH2) → Ti(NH2) + Cl⁻", "eV": {"ωB97M-V": 1.5, "PBE0-D3(BJ)": 1.47, "r²SCAN-D4": 1.52, "B2GP-PLYP-D3(BJ)": 1.59, "CCSD(T)": 1.65}, "agreement": "They agree on its sign, and span 0.18 eV (12% of ωB97M-V's).", "of_which_eV": {"zero-point": -0.05, "spin–orbit": 0.0}, "dissociation_energy_of_TiCl(NH2)⁻_into_these_in_ωB97M-V_eV": 2.38}, {"ion pair": "e⁻ + TiCl(NH2) → Ti(NH2)⁺ + Cl⁻ + e⁻", "eV": {"ωB97M-V": 7.66, "PBE0-D3(BJ)": 7.78, "r²SCAN-D4": 7.92, "B2GP-PLYP-D3(BJ)": 7.81, "CCSD(T)": 7.94}, "agreement": "They agree on its sign, and span 0.28 eV (4% of ωB97M-V's).", "of_which_eV": {"zero-point": -0.02, "spin–orbit": 0.0}}]}, {"parts": [{"species": "TiCl", "name": "titanium monochloride", "spins": {"TiCl": "quartet", "TiCl⁺": "triplet", "TiCl⁻": "triplet"}, "in_ωB97M-V_eV": {"adiabatic ionisation energy": 6.91, "adiabatic electron affinity": 1.16}}, {"species": "NH2", "name": "amino radical", "spins": {"NH2": "doublet", "NH2⁺": "triplet", "NH2⁻": "singlet"}, "in_ωB97M-V_eV": {"adiabatic ionisation energy": 11.11, "adiabatic electron affinity": 0.67}}], "thresholds": [{"bond dissociation energy at 0 K": "TiCl(NH2) → TiCl + NH2", "eV": {"ωB97M-V": 4.03, "PBE0-D3(BJ)": 3.92, "r²SCAN-D4": 3.93, "B2GP-PLYP-D3(BJ)": 4.05, "CCSD(T)": 4.2}, "agreement": "They agree on its sign, and span 0.28 eV (7% of ωB97M-V's).", "of_which_eV": {"zero-point": -0.14, "spin–orbit": 0.0}}, {"dissociative ionisation": "e⁻ + TiCl(NH2) → TiCl⁺ + NH2 + 2 e⁻", "eV": {"ωB97M-V": 10.94, "PBE0-D3(BJ)": 10.98, "r²SCAN-D4": 11.11, "B2GP-PLYP-D3(BJ)": 11.01, "CCSD(T)": 11.2}, "agreement": "They agree on its sign, and span 0.26 eV (2% of ωB97M-V's).", "of_which_eV": {"zero-point": -0.13, "spin–orbit": 0.0}, "dissociation_energy_of_TiCl(NH2)⁺_into_these_in_ωB97M-V_eV": 3.76}, {"dissociative ionisation": "e⁻ + TiCl(NH2) → TiCl + NH2⁺ + 2 e⁻", "eV": {"ωB97M-V": 15.13, "PBE0-D3(BJ)": 15.02, "r²SCAN-D4": 15.01, "B2GP-PLYP-D3(BJ)": 15.13, "CCSD(T)": 15.32}, "agreement": "They agree on its sign, and span 0.31 eV (2% of ωB97M-V's).", "of_which_eV": {"zero-point": -0.2, "spin–orbit": 0.0}, "dissociation_energy_of_TiCl(NH2)⁺_into_these_in_ωB97M-V_eV": 7.96}, {"dissociative attachment": "e⁻ + TiCl(NH2) → TiCl⁻ + NH2", "eV": {"ωB97M-V": 2.86, "PBE0-D3(BJ)": 2.95, "r²SCAN-D4": 3.05, "B2GP-PLYP-D3(BJ)": 2.92, "CCSD(T)": 2.91}, "agreement": "They agree on its sign, and span 0.19 eV (7% of ωB97M-V's).", "of_which_eV": {"zero-point": -0.14, "spin–orbit": 0.0}, "dissociation_energy_of_TiCl(NH2)⁻_into_these_in_ωB97M-V_eV": 3.74}, {"dissociative attachment": "e⁻ + TiCl(NH2) → TiCl + NH2⁻", "eV": {"ωB97M-V": 3.36, "PBE0-D3(BJ)": 3.38, "r²SCAN-D4": 3.4, "B2GP-PLYP-D3(BJ)": 3.41, "CCSD(T)": 3.48}, "agreement": "They agree on its sign, and span 0.12 eV (4% of ωB97M-V's).", "of_which_eV": {"zero-point": -0.15, "spin–orbit": 0.0}, "dissociation_energy_of_TiCl(NH2)⁻_into_these_in_ωB97M-V_eV": 4.23}, {"ion pair": "e⁻ + TiCl(NH2) → TiCl⁺ + NH2⁻ + e⁻", "eV": {"ωB97M-V": 10.27, "PBE0-D3(BJ)": 10.44, "r²SCAN-D4": 10.58, "B2GP-PLYP-D3(BJ)": 10.37, "CCSD(T)": 10.48}, "agreement": "They agree on its sign, and span 0.31 eV (3% of ωB97M-V's).", "of_which_eV": {"zero-point": -0.14, "spin–orbit": 0.0}}]}], "notes": ["In ωB97M-V the lowest dissociative ionisation here is e⁻ + TiCl(NH2) → TiCl⁺ + NH2 + 2 e⁻, at 10.94 eV. It's the lowest in the other methods too.", "In ωB97M-V the lowest dissociative attachment here is e⁻ + TiCl(NH2) → Ti(NH2) + Cl⁻, at 1.50 eV. It's the lowest in the other methods too."]}, "structures": [{"species": "TiCl(NH2)", "spin": "triplet", "⟨S²⟩_in_ωB97M-V": 2.01, "spins_relaxed": ["singlet", "triplet"], "electronic_energies_of_other_low_spins_over_this_one_eV": {"singlet": {"ωB97M-V": 0.34, "PBE0-D3(BJ)": 0.4, "r²SCAN-D4": 0.42, "B2GP-PLYP-D3(BJ)": 0.43, "note": "This is a mixture of spins (⟨S²⟩ is 1.00 in ωB97M-V), so the pure singlet's gap may differ much. It's probably about twice as large."}}, "starts_relaxed": {"by the learned potential": 50, "by DFT": 10}, "in_ωB97X-D3(BJ)": {"parts": [{"part": "Ti", "count": 1, "Hirshfeld_charge_e": 0.47, "Hirshfeld_spin": 1.96}, {"part": "Cl", "count": 1, "distances_Å": {"Ti–Cl": 2.261}, "Hirshfeld_charge_e": -0.28, "Hirshfeld_spin": 0.02}, {"part": "NH2", "count": 1, "distances_Å": {"Ti–N": 1.919}, "Hirshfeld_charge_e": -0.19, "Hirshfeld_spin": 0.02}], "angles_degrees": {"Cl–Ti–N": [141]}, "zero_point_energy_eV": 0.682, "harmonic_wavenumbers_cm⁻¹": "95 145 385 444 529 678 1558 3536 3637", "atoms_Å": "Ti 0.000 0.000 0.000; Cl -0.309 -1.261 -1.850; N -1.000 0.958 1.328; H -1.999 1.075 1.432; H -0.555 1.459 2.091"}}, {"species": "TiCl(NH2)⁺", "spin": "doublet", "⟨S²⟩_in_ωB97M-V": 0.76, "spins_relaxed": ["doublet", "quartet"], "starts_relaxed": {"by the learned potential": 24, "by DFT": 7}, "in_ωB97X-D3(BJ)": {"parts": [{"part": "Ti", "count": 1, "Hirshfeld_charge_e": 1.01, "Hirshfeld_spin": 1.03}, {"part": "Cl", "count": 1, "distances_Å": {"Ti–Cl": 2.151}, "Hirshfeld_charge_e": -0.06, "Hirshfeld_spin": 0.01}, {"part": "NH2", "count": 1, "distances_Å": {"Ti–N": 1.825}, "Hirshfeld_charge_e": 0.05, "Hirshfeld_spin": -0.03}], "angles_degrees": {"Cl–Ti–N": [121]}, "zero_point_energy_eV": 0.71, "harmonic_wavenumbers_cm⁻¹": "126 249 477 542 657 790 1539 3497 3583", "atoms_Å": "Ti 0.000 0.000 0.000; Cl -0.840 -0.821 -1.802; N -0.988 1.052 1.118; H -1.960 1.281 0.918; H -0.714 1.494 1.993"}}, {"species": "TiCl(NH2)⁻", "spin": "doublet", "⟨S²⟩_in_ωB97M-V": 0.79, "spins_relaxed": ["doublet", "quartet"], "electronic_energies_of_other_low_spins_over_this_one_eV": {"quartet": {"ωB97M-V": 0.31, "PBE0-D3(BJ)": 0.02, "r²SCAN-D4": 0.0, "B2GP-PLYP-D3(BJ)": 0.15}}, "starts_relaxed": {"by the learned potential": 40, "by DFT": 12}, "in_ωB97X-D3(BJ)": {"parts": [{"part": "Ti", "count": 1, "Hirshfeld_charge_e": -0.25, "Hirshfeld_spin": 1.02}, {"part": "Cl", "count": 1, "distances_Å": {"Ti–Cl": 2.325}, "Hirshfeld_charge_e": -0.41, "Hirshfeld_spin": 0.0}, {"part": "NH2", "count": 1, "distances_Å": {"Ti–N": 1.948}, "Hirshfeld_charge_e": -0.34, "Hirshfeld_spin": -0.02}], "angles_degrees": {"Cl–Ti–N": [156]}, "zero_point_energy_eV": 0.646, "harmonic_wavenumbers_cm⁻¹": "70 126 268 339 346 620 1526 3474 3658", "atoms_Å": "Ti 0.000 0.000 0.000; Cl 0.131 -1.269 -1.944; N -0.896 1.024 1.393; H -1.822 1.325 1.655; H -0.241 1.382 2.089"}}], "notes_on_the_results": {"doubts": ["In the reference determinant of CCSD(T), TiCl(NH2)⁻ is a mixture of spins (⟨S²⟩ is 1.03, against 0.75 for a pure doublet), which makes CCSD(T) and B2GP-PLYP-D3(BJ) less sure.", "In the reference determinant of CCSD(T), TiCl(NH2)⁻ at the neutral's structure is a mixture of spins (⟨S²⟩ is 1.15, against 0.75 for a pure doublet), which makes CCSD(T) and B2GP-PLYP-D3(BJ) less sure."]}, "run_times": ["search over shapes, conformers and spins, with the learned potential OrbMol-v2, 2 runs (4 to 5 atoms): 14 to 26 s each on 4 vCPUs (AMD EPYC).", "ωB97X-D3(BJ) relaxations of a neutral species, with its vibrations, and its single points in four functionals and with spin–orbit coupling, and its ions at that structure, its Hartree–Fock orbitals and its dipole in small fields, in PySCF, 5 runs (1 to 5 atoms): 20 to 673 s each on 4 vCPUs (AMD EPYC).", "CCSD(T) in a quadruple-zeta basis, in PySCF, 3 runs (5 atoms): 158 to 758 s each on 8 vCPUs (AMD EPYC).", "search over the ions' shapes, conformers and spins, with the learned potential OrbMol-v2, 3 runs (3 to 5 atoms): 15 to 26 s each on 4 vCPUs (AMD EPYC, Intel Xeon).", "ωB97X-D3(BJ) relaxations of a cation, with its vibrations, and its single points in four functionals and with spin–orbit coupling, in PySCF, 5 runs (1 to 5 atoms): 14 to 369 s each on 4 vCPUs (AMD EPYC).", "ωB97X-D3(BJ) relaxations of an anion, with its vibrations, and its single points in four functionals and with spin–orbit coupling, in PySCF, 5 runs (1 to 5 atoms): 13 to 850 s each on 4 vCPUs (AMD EPYC).", "CCSD(T) in a quadruple-zeta basis, in PySCF, 12 runs (1 to 4 atoms): 6 to 219 s each on 4 vCPUs (AMD EPYC, Intel Xeon)."]}